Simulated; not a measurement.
{"subject": "rutile GeO₂ with Sn on 2.08% of the Ge sites (7.5×10²⁰ cm⁻³)", "series": ["Dopants on 2.08% of the Ge sites of rutile GeO₂ (7.5×10²⁰ cm⁻³)", "Sn on Ge in rutile GeO₂"], "host": {"name": "rutile GeO₂", "space_group": "P4_2/mnm", "conventional_vectors_ang": {"a": [4.412, 0.0, 0.0], "b": [0.0, 4.412, 0.0], "c": [0.0, 0.0, 2.87]}, "about": "Its lattice was relaxed beforehand in our DFT code, with r²SCAN.", "conduction_edge_at": "Γ", "valence_edge_at": "Γ"}, "cell": {"about": "One neutral dopant in a periodic cell with the undoped lattice, so the dopants form an ordered array, all of them substitutional, with no pairs, clusters or compensating defects. It doesn't show whether so much can be dissolved, or how much of it would be active in a real sample. In particular, one neutral dopant can't form a negative DX centre by taking another's electron.", "formula": "Ge47O96Sn", "nearest_dopants_apart_ang": 12.3, "vectors_ang": [[8.823, 0.0, 8.61], [0.0, 8.823, 8.61], [0.0, -8.823, 8.61]]}, "structure": {"method": "r²SCAN in VASP 6.6.1 (our patched build), on a k-mesh of 3×3×3, through Γ, with our own optimiser. PBEsol first relaxed 6 starts with no symmetry in a cell of 72 atoms: the dopant on its site, with its neighbours moved out or in, with a bond broken in either of two ways, and shaken. r²SCAN then relaxed the lowest few there, each with the symmetry that it nearly had, and the best once more with no symmetry and a bond stretched. The lowest, and up to three others that might be lower at this concentration, were then relaxed in this cell. A form with less symmetry is taken only if it's lower by about 0.03 eV. In r²SCAN, a dopant whose valence differs from the replaced atom's began with a moment, and unless one is given lost it, or was lower without it. A hybrid's own relaxation, which wasn't run, might trap a carrier that this leaves free.", "site": "Ge site, beside 6 O", "point_group": "mmm", "keeps_the_site's_symmetry": true, "dopant's_move_ang": 0.0, "bonds_ang": ["O 2.006", "O 2.006", "O 2.006", "O 2.006", "O 2.008", "O 2.008"], "the_replaced_atom's_bonds_ang": ["O 1.878", "O 1.878", "O 1.878", "O 1.878", "O 1.908", "O 1.908"], "atoms_near_the_dopant_ang": ["Sn 0.000 0.000 0.000", "O 0.893 -0.893 -1.558", "O 0.893 -0.893 1.558", "O -0.893 0.893 -1.558", "O -0.893 0.893 1.558", "O 1.420 1.420 0.000", "O -1.420 -1.420 0.000", "Ge 0.000 0.000 2.929", "Ge 0.000 0.000 -2.929", "O 1.335 -3.040 0.000", "O 3.040 -1.335 0.000", "O -3.040 1.335 0.000", "O -1.335 3.040 0.000", "O 1.357 1.357 2.876", "O 1.357 1.357 -2.877", "O -1.357 -1.357 2.876", "O -1.357 -1.357 -2.877", "Ge 2.219 -2.219 -1.454", "Ge 2.219 -2.219 1.454", "Ge -2.219 2.219 -1.454", "Ge -2.219 2.219 1.454", "Ge 2.236 2.236 1.447", "Ge 2.236 2.236 -1.447", "Ge -2.236 -2.236 1.447", "Ge -2.236 -2.236 -1.447", "O 0.861 3.559 1.440", "O 3.559 0.861 1.440", "O 0.861 3.559 -1.440", "O 3.559 0.861 -1.440", "O -3.559 -0.861 1.440", "O -0.861 -3.559 1.440", "O -3.559 -0.861 -1.440", "O -0.861 -3.559 -1.440"]}, "lattice_strain": {"method": "r²SCAN in VASP 6.6.1 (our patched build): the doped cell's stress, less the undoped cell's and corrected for the plane waves' cutoff and the forces left on its atoms, over the host's stiffness. This is the strain that would free the cell, to first order, averaged over the dopant's orientations. It includes the free carriers' own effect. The bands below are at the undoped lattice, and the gap's further change is the undoped host's under this strain, in r²SCAN.", "known_error": "Against measured lattices, for 17 dopants in Si, Ge, diamond, GaAs, GaSb and two oxides, the median error in the strain over the dopants' density was 0.25 Å³, or 9%, with every sign right, which passed our check. In those oxides, Nb's in SrTiO₃ was 1% too large, and Sn's in In₂O₃ 37% too small. It has no layered host.", "mean_linear_strain_percent": 0.206, "by_axis_percent": {"across c": 0.183, "along c": 0.251}, "linear_strain_over_the_dopants'_density_ang3": 2.76, "gap's_further_change_eV": -0.088}, "bands": {"method": "Each method is a self-consistent run in VASP 6.6.1 (our patched build) on the structure above, with a Gaussian smearing of 0.08 eV and no spin–orbit coupling. Our own script unfolds its orbitals by projecting them on the host's Bloch states. A doped cell's band edge is where most of the weight of the host's edge state has gone, so the dopant's own states may lie in the gap beyond it. Where the dopant splits degenerate states, an edge or valley is the mean of those that fold onto one k-point of the cell. Changes are from the same cell with no dopant, and an edge's own shift is against the mean potential at the cores of the host's atoms beyond the dopant's neighbours. A share on an atom is that of the weight within all the atoms' spheres. Carriers count as free where over half of their orbital (or 35%, if that gives a whole number of them) lies on the host's few states nearest the edge, or nearly all on its nearest dozen, and the edge itself holds some. Two filled orbitals that share one such state evenly count as one. The plane waves reach 430 eV, with the PAW files Ge_d_GW, O_GW and Sn_d. The array folds host states near the conduction edge onto each other, and the dopant's self-consistent potential mixes them. The scattering potential is the root-mean-square matrix element between those that first become nearly level, about 1.07 eV from the edge and 0.62 Å⁻¹ apart, times the cell's volume. Where a second band is nearly level at the same wavevector, the mean includes the element with it too, which may be zero by symmetry. In the Born approximation the rate of scattering between them goes as its square. It isn't a mobility, and says nothing of scattering between other states. It's left out where the dopant mixes them strongly with further levels.", "known_error": "For 11 isovalent dopants in tetrahedral hosts and In₂O₃, HSE06's change of gap, with the lattice free, always had the measured sign, and a median error of 0.02 eV, or 18% (15 to 34% in the meta-GGAs). It missed our check on the differences between one host's dopants. In our tests on F in ZnO and Al in Si, a cutoff of 620 eV with finer grids moved the meta-GGAs' change of gap, Fermi level and mass by at most 1%. For Al in 54 atoms of Si, a finer k-mesh moved HSE06's by 3%, 1% and under 1%. The array's shape matters. For 147 dopants in two shapes of cell, scaled to one concentration, r²SCAN's change of gap differed by a median of 0.012 eV (28% of it), and for one in ten by over 0.04 eV, or more than its own size.", "r²SCAN, a meta-GGA": {"k_mesh": "3×3×3, through Γ", "spin": "It was run without spin.", "outcome": "It gives no free carriers.", "undoped_gap_eV": 2.453, "gap_change_eV": 0.049, "conduction_edge": {"shift_eV": 0.042, "weight_kept_percent": 99, "on_the_dopant_percent": 1.0}, "valence_edge": {"shift_eV": -0.007, "weight_kept_percent": 99, "on_the_dopant_percent": 0.0}, "gap_between_the_cell's_filled_and_empty_bands_at_the_k_points_run_eV": 2.502, "conduction_band_at_the_level_that_one_electron_for_each_dopant_would_reach": {"slope_over_the_undoped_band's": 1.0, "with_only_the_seven_nearest_put_down_to_the_array": 1.0, "with_the_array's_own_slowing": 1.0, "weight_kept_percent": 99, "on_the_dopant_percent": 0.8, "mostly_in_its_shell": "s", "on_the_replaced_atom_when_undoped_percent": 1.2}, "scattering_potential_for_electrons_eV_ang3": 9.0}, "TASK, a meta-GGA made for band gaps": {"k_mesh": "3×3×3, through Γ", "spin": "It was run without spin.", "outcome": "It gives no free carriers.", "undoped_gap_eV": 3.378, "gap_change_eV": 0.05, "conduction_edge": {"shift_eV": 0.042, "weight_kept_percent": 100, "on_the_dopant_percent": 1.0}, "valence_edge": {"shift_eV": -0.008, "weight_kept_percent": 99, "on_the_dopant_percent": 0.0}, "gap_between_the_cell's_filled_and_empty_bands_at_the_k_points_run_eV": 3.429, "conduction_band_at_the_level_that_one_electron_for_each_dopant_would_reach": {"slope_over_the_undoped_band's": 1.0, "with_only_the_seven_nearest_put_down_to_the_array": 1.0, "with_the_array's_own_slowing": 1.0, "weight_kept_percent": 99, "on_the_dopant_percent": 0.8, "mostly_in_its_shell": "s", "on_the_replaced_atom_when_undoped_percent": 1.2}, "scattering_potential_for_electrons_eV_ang3": 11.0}, "LAK, a meta-GGA made for gaps and bonding": {"k_mesh": "3×3×3, through Γ", "spin": "It was run without spin.", "outcome": "It gives no free carriers.", "undoped_gap_eV": 2.869, "gap_change_eV": 0.053, "conduction_edge": {"shift_eV": 0.045, "weight_kept_percent": 99, "on_the_dopant_percent": 1.1}, "valence_edge": {"shift_eV": -0.007, "weight_kept_percent": 99, "on_the_dopant_percent": 0.0}, "gap_between_the_cell's_filled_and_empty_bands_at_the_k_points_run_eV": 2.922, "conduction_band_at_the_level_that_one_electron_for_each_dopant_would_reach": {"slope_over_the_undoped_band's": 1.0, "with_only_the_seven_nearest_put_down_to_the_array": 1.0, "with_the_array's_own_slowing": 0.99, "weight_kept_percent": 99, "on_the_dopant_percent": 0.9, "mostly_in_its_shell": "s", "on_the_replaced_atom_when_undoped_percent": 1.2}, "scattering_potential_for_electrons_eV_ang3": 8.0}, "no_result": {"HSE06": "It wasn't run in this cell."}, "agreement": "The methods agree on the number of free carriers. At the undoped lattice the gap widens in r²SCAN, TASK and LAK."}, "run_times": ["PBEsol relaxation of a doped cell in VASP, 6 runs (72 atoms): 271 to 499 s each on 8 vCPUs (AMD EPYC).", "r²SCAN relaxation of a doped cell in VASP, 3 runs (72 to 144 atoms): 954 to 4,093 s each on 32 vCPUs (AMD EPYC).", "r²SCAN bands of the doped cell in VASP (144 atoms): 2,268 s on 32 vCPUs (Intel Xeon).", "r²SCAN bands of the undoped cell in VASP (144 atoms): 1,900 s on 32 vCPUs (Intel Xeon).", "TASK bands of the doped cell in VASP (144 atoms): 1,858 s on 32 vCPUs (Intel Xeon).", "TASK bands of the undoped cell in VASP (144 atoms): 1,331 s on 32 vCPUs (Intel Xeon).", "LAK bands of the doped cell in VASP (144 atoms): 1,487 s on 32 vCPUs (Intel Xeon).", "LAK bands of the undoped cell in VASP (144 atoms): 2,506 s on 32 vCPUs (AMD EPYC).", "r²SCAN stress of the doped cell in VASP (144 atoms): 2,688 s on 32 vCPUs (AMD EPYC).", "r²SCAN stress of the undoped cell in VASP (144 atoms): 1,690 s on 32 vCPUs (Intel Xeon)."]}